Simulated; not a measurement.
{"material": "amorphous La₀.₆Mg₀.₄O₁.₃ on 4H-SiC", "family": "amorphous insulators on GaN and silicon carbide", "design": {"channel": "4H-SiC", "host": "La", "guest": "Mg", "share": 0.4, "nitrogen": 0}, "what": "one periodic stack of amorphous La₀.₆Mg₀.₄O₁.₃ and 4H-SiC(0001), with two interfaces", "formula": "La24Mg16C120H24O64Si120", "method": "Quenched from the melt with the learned potential PET-MAD, and partly relaxed in r²SCAN with the channel's inner planes held. The barriers use this stack's line-up, HSE06 edges for the channel, and dielectric-dependent PBE0 edges for the vibrating glass. The channel is two mirrored halves, whose backs are capped with hydrogen and face each other across a gap.", "check_against_measurements": {"summary": "Barriers for holes were compared with 18 photoemission values from three groups, mostly of simple oxides on GaN. A change of insulator within one group's values was 0.63 eV off, against 1.03 eV for predicting no change, but among the metal oxides alone it was hardly better than predicting no change. Barriers for electrons failed the same check (1.6 eV off, no better than no change), and oxynitrides, the interface's own dipole and the other properties are unchecked.", "properties": {"barrier for holes": {"bar": "missed, with an error in a change of 0.63 eV, where 0.5 was allowed and predicting no change gives 1.03", "least_change_taken_as_resolved": "0.65 eV"}}, "failed": {"barrier for electrons": "an error in a change of 1.63 eV, against a bar of 0.50 and 1.60 for predicting no change"}}, "known_limit": "Against 12 measured cases on GaN and SiC, ten of this method's conduction edges were within about 0.8 eV, as often high as low. MgO's was about 3 eV too low, and that of an oxide of Al and Ti 1.5 eV too high. So a change in the barrier for electrons between insulators was no better than predicting none.", "caveats": ["By our own rule, a cell is partly crystallised if its cations' strongest Bragg peak is over half a perfect crystal's. Glassy ones have 0.15 to 0.4 of it, and some lie between.", "The hybrid's gaps of these glasses can miss those of real films by about 2 eV either way. Silica's is 9.9 eV against a measured 8.9 (Afanas'ev and Stesmans, 2000), and MgO's barriers on GaN are 2.3 eV for holes and 0.1 for electrons, against a measured 1.2 and 2.8 (Supardan and colleagues, 2019)."], "quench_ps": 13.8, "partly_crystallised": false, "strongest_bragg_peak_of_the_cations": 0.268, "barriers_ev": {"electrons": 0.125, "holes": 2.056}, "r2scan_gap_at_one_k_point_ev": 1.299, "largest_force_left_ev_angstrom": 0.179, "structure_from_learned_potential": {"lattice_angstrom": [[9.228, 5.328, 0.0], [-9.228, 5.328, 0.0], [0.0, 0.0, 45.641]], "sites_fractional": [["Si", 0.9947, 0.4995, 0.6036], ["Si", 0.1687, 0.8321, 0.6005], ["Si", 0.997, 0.9978, 0.6015], ["Si", 0.1632, 0.3349, 0.6006], ["Si", 0.3332, 0.6669, 0.5996], ["Si", 0.3275, 0.1638, 0.6014], ["Si", 0.4963, 0.5028, 0.6028], ["Si", 0.6638, 0.8372, 0.6007], ["Si", 0.4944, 0.9974, 0.6003], ["Si", 0.6609, 0.3343, 0.6002], ["Si", 0.8271, 0.6671, 0.5992], ["Si", 0.8354, 0.167, 0.6007], ["C", 0.163, 0.6634, 0.5873], ["C", 0.3308, 0.0004, 0.5864], ["C", 0.1621, 0.1657, 0.5876], ["C", 0.3321, 0.4993, 0.5869], ["C", 0.4985, 0.8347, 0.586], ["C", 0.4945, 0.3343, 0.5878], ["C", 0.6611, 0.6675, 0.5872], ["C", 0.8328, 0.9999, 0.5869], ["C", 0.665, 0.1667, 0.5881], ["C", 0.8299, 0.5002, 0.5872], ["C", 0.9992, 0.8325, 0.5874], ["C", 0.9974, 0.3358, 0.5873], ["Si", 0.1654, 0.6655, 0.5457], ["Si", 0.3329, 0.0001, 0.5452], ["Si", 0.1657, 0.1663, 0.5457], ["Si", 0.3335, 0.4997, 0.5455], ["Si", 0.4998, 0.8337, 0.5451], ["Si", 0.4987, 0.3339, 0.5458], ["Si", 0.6649, 0.6663, 0.5455], ["Si", 0.8335, 0.0001, 0.5454], ["Si", 0.6665, 0.1666, 0.5457], ["Si", 0.8333, 0.4999, 0.5456], ["Si", 0.0002, 0.8335, 0.5455], ["Si", 0.9996, 0.3343, 0.5457], ["C", 0.1667, 0.5, 0.5316], ["C", 0.3333, 0.8333, 0.5316], ["C", 0.1667, 1.0, 0.5316], ["C", 0.3333, 0.3333, 0.5316], ["C", 0.5, 0.6667, 0.5316], ["C", 0.5, 0.1667, 0.5316], ["C", 0.6667, 0.5, 0.5316], ["C", 0.8333, 0.8333, 0.5316], ["C", 0.6667, 1.0, 0.5316], ["C", 0.8333, 0.3333, 0.5316], ["C", 0.0, 0.6667, 0.5316], ["C", 0.0, 0.1667, 0.5316], ["Si", 0.1667, 0.5, 0.4901], ["Si", 0.3333, 0.8333, 0.4901], ["Si", 0.1667, 1.0, 0.4901], ["Si", 0.3333, 0.3333, 0.4901], ["Si", 0.5, 0.6667, 0.4901], ["Si", 0.5, 0.1667, 0.4901], ["Si", 0.6667, 0.5, 0.4901], ["Si", 0.8333, 0.8333, 0.4901], ["Si", 0.6667, 1.0, 0.4901], ["Si", 0.8333, 0.3333, 0.4901], ["Si", 0.0, 0.6667, 0.4901], ["Si", 0.0, 0.1667, 0.4901], ["C", 0.1667, 0.6667, 0.4763], ["C", 0.3333, 0.0, 0.4763], ["C", 0.1667, 0.1667, 0.4763], ["C", 0.3333, 0.5, 0.4763], ["C", 0.5, 0.8333, 0.4763], ["C", 0.5, 0.3333, 0.4763], ["C", 0.6667, 0.6667, 0.4763], ["C", 0.8333, 0.0, 0.4763], ["C", 0.6667, 0.1667, 0.4763], ["C", 0.8333, 0.5, 0.4763], ["C", 0.0, 0.8333, 0.4763], ["C", 0.0, 0.3333, 0.4763], ["Si", 0.1667, 0.6667, 0.4349], ["Si", 0.3333, 0.0, 0.4349], ["Si", 0.1667, 0.1667, 0.4349], ["Si", 0.3333, 0.5, 0.4349], ["Si", 0.5, 0.8333, 0.4349], ["Si", 0.5, 0.3333, 0.4349], ["Si", 0.6667, 0.6667, 0.4349], ["Si", 0.8333, 0.0, 0.4349], ["Si", 0.6667, 0.1667, 0.4349], ["Si", 0.8333, 0.5, 0.4349], ["Si", 0.0, 0.8333, 0.4349], ["Si", 0.0, 0.3333, 0.4349], ["C", 1.0, 0.5, 0.4213], ["C", 0.1667, 0.8333, 0.4213], ["C", 0.0, 0.0, 0.4213], ["C", 0.1667, 0.3333, 0.4213], ["C", 0.3333, 0.6667, 0.4213], ["C", 0.3333, 0.1667, 0.4213], ["C", 0.5, 0.5, 0.4213], ["C", 0.6667, 0.8333, 0.4213], ["C", 0.5, 1.0, 0.4213], ["C", 0.6667, 0.3333, 0.4213], ["C", 0.8333, 0.6667, 0.4213], ["C", 0.8333, 0.1667, 0.4213], ["Si", 1.0, 0.5, 0.3798], ["Si", 0.1667, 0.8333, 0.3798], ["Si", 0.0, 0.0, 0.3798], ["Si", 0.1667, 0.3333, 0.3798], ["Si", 0.3333, 0.6667, 0.3798], ["Si", 0.3333, 0.1667, 0.3798], ["Si", 0.5, 0.5, 0.3798], ["Si", 0.6667, 0.8333, 0.3798], ["Si", 0.5, 1.0, 0.3798], ["Si", 0.6667, 0.3333, 0.3798], ["Si", 0.8333, 0.6667, 0.3798], ["Si", 0.8333, 0.1667, 0.3798], ["C", 0.1667, 0.6667, 0.3659], ["C", 0.3333, 0.0, 0.3659], ["C", 0.1667, 0.1667, 0.3659], ["C", 0.3333, 0.5, 0.3659], ["C", 0.5, 0.8333, 0.3659], ["C", 0.5, 0.3333, 0.3659], ["C", 0.6667, 0.6667, 0.3659], ["C", 0.8333, 0.0, 0.3659], ["C", 0.6667, 0.1667, 0.3659], ["C", 0.8333, 0.5, 0.3659], ["C", 0.0, 0.8333, 0.3659], ["C", 0.0, 0.3333, 0.3659], ["H", 0.1667, 0.6667, 0.3425], ["H", 0.3333, 0.0, 0.3425], ["H", 0.1667, 0.1667, 0.3425], ["H", 0.3333, 0.5, 0.3425], ["H", 0.5, 0.8333, 0.3425], ["H", 0.5, 0.3333, 0.3425], ["H", 0.6667, 0.6667, 0.3425], ["H", 0.8333, 0.0, 0.3425], ["H", 0.6667, 0.1667, 0.3425], ["H", 0.8333, 0.5, 0.3425], ["H", 0.0, 0.8333, 0.3425], ["H", 0.0, 0.3333, 0.3425], ["Si", 0.9996, 0.4988, 0.0005], ["Si", 0.169, 0.8364, 0.9987], ["Si", 0.9991, 0.0013, 0.9993], ["Si", 0.1681, 0.3343, 0.0004], ["Si", 0.3317, 0.6655, 0.0037], ["Si", 0.3333, 0.1688, 0.9989], ["Si", 0.5035, 0.5053, 0.9991], ["Si", 0.6715, 0.8345, 0.9996], ["Si", 0.5, 0.0024, 0.9995], ["Si", 0.667, 0.3363, 0.9989], ["Si", 0.84, 0.6678, 0.999], ["Si", 0.8351, 0.1679, 0.9984], ["C", 0.1658, 0.6688, 0.0141], ["C", 0.3341, 0.0022, 0.0133], ["C", 0.1668, 0.1668, 0.0137], ["C", 0.3356, 0.5006, 0.0145], ["C", 0.5027, 0.8351, 0.0134], ["C", 0.4998, 0.3359, 0.0131], ["C", 0.6713, 0.6684, 0.0131], ["C", 0.8335, 0.0017, 0.0137], ["C", 0.6679, 0.1684, 0.0128], ["C", 0.834, 0.5003, 0.014], ["C", 0.0028, 0.8359, 0.0133], ["C", 0.0006, 0.3331, 0.0139], ["Si", 0.1664, 0.6672, 0.0554], ["Si", 0.3332, 0.0006, 0.0548], ["Si", 0.1666, 0.1664, 0.0549], ["Si", 0.3338, 0.4999, 0.0556], ["Si", 0.5005, 0.8336, 0.0552], ["Si", 0.4999, 0.3338, 0.0546], ["Si", 0.6678, 0.6668, 0.0547], ["Si", 0.8334, 0.0004, 0.0549], ["Si", 0.6671, 0.1672, 0.0545], ["Si", 0.833, 0.4999, 0.055], ["Si", 0.0005, 0.8338, 0.0547], ["Si", 0.9995, 0.3327, 0.055], ["C", 0.1667, 0.5, 0.0688], ["C", 0.3333, 0.8333, 0.0688], ["C", 0.1667, 1.0, 0.0688], ["C", 0.3333, 0.3333, 0.0688], ["C", 0.5, 0.6667, 0.0688], ["C", 0.5, 0.1667, 0.0688], ["C", 0.6667, 0.5, 0.0688], ["C", 0.8333, 0.8333, 0.0688], ["C", 0.6667, 1.0, 0.0688], ["C", 0.8333, 0.3333, 0.0688], ["C", 0.0, 0.6667, 0.0688], ["C", 0.0, 0.1667, 0.0688], ["Si", 0.1667, 0.5, 0.1103], ["Si", 0.3333, 0.8333, 0.1103], ["Si", 0.1667, 1.0, 0.1103], ["Si", 0.3333, 0.3333, 0.1103], ["Si", 0.5, 0.6667, 0.1103], ["Si", 0.5, 0.1667, 0.1103], ["Si", 0.6667, 0.5, 0.1103], ["Si", 0.8333, 0.8333, 0.1103], ["Si", 0.6667, 1.0, 0.1103], ["Si", 0.8333, 0.3333, 0.1103], ["Si", 0.0, 0.6667, 0.1103], ["Si", 0.0, 0.1667, 0.1103], ["C", 0.1667, 0.6667, 0.1242], ["C", 0.3333, 0.0, 0.1242], ["C", 0.1667, 0.1667, 0.1242], ["C", 0.3333, 0.5, 0.1242], ["C", 0.5, 0.8333, 0.1242], ["C", 0.5, 0.3333, 0.1242], ["C", 0.6667, 0.6667, 0.1242], ["C", 0.8333, 0.0, 0.1242], ["C", 0.6667, 0.1667, 0.1242], ["C", 0.8333, 0.5, 0.1242], ["C", 0.0, 0.8333, 0.1242], ["C", 0.0, 0.3333, 0.1242], ["Si", 0.1667, 0.6667, 0.1655], ["Si", 0.3333, 0.0, 0.1655], ["Si", 0.1667, 0.1667, 0.1655], ["Si", 0.3333, 0.5, 0.1655], ["Si", 0.5, 0.8333, 0.1655], ["Si", 0.5, 0.3333, 0.1655], ["Si", 0.6667, 0.6667, 0.1655], ["Si", 0.8333, 0.0, 0.1655], ["Si", 0.6667, 0.1667, 0.1655], ["Si", 0.8333, 0.5, 0.1655], ["Si", 0.0, 0.8333, 0.1655], ["Si", 0.0, 0.3333, 0.1655], ["C", 1.0, 0.5, 0.1792], ["C", 0.1667, 0.8333, 0.1792], ["C", 0.0, 0.0, 0.1792], ["C", 0.1667, 0.3333, 0.1792], ["C", 0.3333, 0.6667, 0.1792], ["C", 0.3333, 0.1667, 0.1792], ["C", 0.5, 0.5, 0.1792], ["C", 0.6667, 0.8333, 0.1792], ["C", 0.5, 1.0, 0.1792], ["C", 0.6667, 0.3333, 0.1792], ["C", 0.8333, 0.6667, 0.1792], ["C", 0.8333, 0.1667, 0.1792], ["Si", 1.0, 0.5, 0.2207], ["Si", 0.1667, 0.8333, 0.2207], ["Si", 0.0, 0.0, 0.2207], ["Si", 0.1667, 0.3333, 0.2207], ["Si", 0.3333, 0.6667, 0.2207], ["Si", 0.3333, 0.1667, 0.2207], ["Si", 0.5, 0.5, 0.2207], ["Si", 0.6667, 0.8333, 0.2207], ["Si", 0.5, 1.0, 0.2207], ["Si", 0.6667, 0.3333, 0.2207], ["Si", 0.8333, 0.6667, 0.2207], ["Si", 0.8333, 0.1667, 0.2207], ["C", 0.1667, 0.6667, 0.2345], ["C", 0.3333, 0.0, 0.2345], ["C", 0.1667, 0.1667, 0.2345], ["C", 0.3333, 0.5, 0.2345], ["C", 0.5, 0.8333, 0.2345], ["C", 0.5, 0.3333, 0.2345], ["C", 0.6667, 0.6667, 0.2345], ["C", 0.8333, 0.0, 0.2345], ["C", 0.6667, 0.1667, 0.2345], ["C", 0.8333, 0.5, 0.2345], ["C", 0.0, 0.8333, 0.2345], ["C", 0.0, 0.3333, 0.2345], ["H", 0.1667, 0.6667, 0.2579], ["H", 0.3333, 0.0, 0.2579], ["H", 0.1667, 0.1667, 0.2579], ["H", 0.3333, 0.5, 0.2579], ["H", 0.5, 0.8333, 0.2579], ["H", 0.5, 0.3333, 0.2579], ["H", 0.6667, 0.6667, 0.2579], ["H", 0.8333, 0.0, 0.2579], ["H", 0.6667, 0.1667, 0.2579], ["H", 0.8333, 0.5, 0.2579], ["H", 0.0, 0.8333, 0.2579], ["H", 0.0, 0.3333, 0.2579], ["O", 0.9239, 0.7018, 0.6877], ["Mg", 0.4193, 0.764, 0.7163], ["Mg", 0.0284, 0.6606, 0.94], ["O", 0.6176, 0.7789, 0.8181], ["La", 0.6183, 0.7262, 0.7654], ["La", 0.3036, 0.3203, 0.8118], ["O", 0.9894, 0.0007, 0.9638], ["La", 0.9983, 0.3623, 0.7799], ["O", 0.1686, 0.8328, 0.9629], ["O", 0.1376, 0.2224, 0.7713], ["O", 0.8596, 0.2277, 0.6997], ["La", 0.6826, 0.7282, 0.6728], ["O", 0.4856, 0.335, 0.9127], ["O", 0.7024, 0.7026, 0.8831], ["O", 0.847, 0.4674, 0.8182], ["O", 0.8455, 0.1632, 0.6367], ["O", 0.11, 0.4194, 0.7361], ["O", 0.8976, 0.9652, 0.7126], ["O", 0.5108, 0.4813, 0.7794], ["O", 0.6543, 0.3401, 0.6363], ["La", 0.3391, 0.013, 0.7576], ["O", 0.5015, 0.5164, 0.9633], ["O", 0.8, 0.4097, 0.9065], ["Mg", 0.9084, 0.8406, 0.8778], ["O", 0.2592, 0.3524, 0.6886], ["O", 0.1611, 0.3423, 0.6362], ["O", 0.3422, 0.6711, 0.6349], ["Mg", 0.3472, 0.3492, 0.9422], ["O", 0.4956, 0.5131, 0.6403], ["La", 0.1488, 0.0015, 0.9273], ["O", 0.6608, 0.2056, 0.7659], ["O", 0.09, 0.9124, 0.7512], ["La", 0.3104, 0.3986, 0.7376], ["O", 0.4132, 0.7364, 0.8905], ["O", 0.856, 0.665, 0.9635], ["O", 0.5186, 0.3292, 0.846], ["O", 0.5211, 0.6479, 0.7146], ["O", 0.4202, 0.2514, 0.7263], ["La", 0.9765, 0.7038, 0.7893], ["Mg", 0.0231, 0.1759, 0.8682], ["Mg", 0.2506, 0.7819, 0.8911], ["O", 0.3287, 0.989, 0.8974], ["O", 0.1855, 0.7251, 0.851], ["Mg", 0.3304, 0.8168, 0.6577], ["O", 0.391, 0.4976, 0.8514], ["O", 0.6655, 0.8453, 0.6366], ["O", 0.1822, 0.3441, 0.9652], ["O", 0.1765, 0.8312, 0.6366], ["O", 0.8436, 0.1682, 0.9627], ["O", 0.8244, 0.9834, 0.7737], ["La", 0.0168, 0.166, 0.6722], ["O", 0.2261, 0.837, 0.7951], ["O", 0.0056, 0.7621, 0.9031], ["La", 0.455, 0.7816, 0.9399], ["O", 0.993, 0.9847, 0.6381], ["Mg", 0.8344, 0.9422, 0.8152], ["La", 0.5752, 0.1768, 0.9249], ["O", 0.2552, 0.6639, 0.6904], ["La", 0.3539, 0.7318, 0.8146], ["La", 0.6679, 0.1569, 0.6656], ["O", 0.4919, 0.9932, 0.9639], ["La", 0.0122, 0.5061, 0.705], ["Mg", 0.0098, 0.8203, 0.6528], ["La", 0.9585, 0.5222, 0.8676], ["La", 0.7137, 0.0574, 0.7363], ["O", 0.5351, 0.9597, 0.6994], ["O", 0.3272, 0.1703, 0.963], ["La", 0.264, 0.9852, 0.8424], ["O", 0.1988, 0.1656, 0.8545], ["O", 0.1488, 0.6038, 0.9139], ["La", 0.635, 0.5844, 0.8395], ["O", 0.8487, 0.0839, 0.8427], ["O", 0.7038, 0.4012, 0.6928], ["Mg", 0.2687, 0.5228, 0.8818], ["O", 0.8206, 0.6713, 0.6355], ["O", 0.6716, 0.8348, 0.9637], ["O", 0.9766, 0.4972, 0.6397], ["O", 0.2152, 0.498, 0.7986], ["Mg", 0.9353, 0.8032, 0.7228], ["O", 0.3785, 0.1394, 0.7996], ["Mg", 0.006, 0.0394, 0.753], ["La", 0.6377, 0.9175, 0.8689], ["Mg", 0.8142, 0.511, 0.6569], ["La", 0.0297, 0.3569, 0.9293], ["Mg", 0.8235, 0.9971, 0.939], ["O", 0.469, 0.8405, 0.7575], ["La", 0.4456, 0.3084, 0.6726], ["O", 0.6514, 0.9904, 0.9158], ["O", 0.4832, 0.9877, 0.6361], ["O", 0.0512, 0.376, 0.8724], ["Mg", 0.3706, 0.3245, 0.878], ["O", 0.3216, 0.1581, 0.6372], ["O", 0.798, 0.6786, 0.7535], ["La", 0.6936, 0.5483, 0.9253], ["O", 0.0061, 0.5024, 0.9654], ["O", 0.2476, 0.3635, 0.9075], ["O", 0.9306, 0.512, 0.7533], ["O", 0.9173, 0.8192, 0.8322], ["La", 0.6684, 0.4145, 0.7438], ["O", 0.6619, 0.3404, 0.9637], ["La", 0.6215, 0.2243, 0.8186], ["O", 0.948, 0.0206, 0.901], ["O", 0.4935, 0.9902, 0.8392], ["Mg", 0.2872, 0.5116, 0.6606]]}, "structure_after_r2scan": {"lattice_angstrom": [[9.228, 5.328, 0.0], [-9.228, 5.328, 0.0], [0.0, 0.0, 45.641]], "sites_fractional": [["Si", 0.9968, 0.4993, 0.6031], ["Si", 0.1695, 0.8321, 0.5997], ["Si", 0.9968, 0.9955, 0.6011], ["Si", 0.1629, 0.332, 0.5992], ["Si", 0.3324, 0.6645, 0.6003], ["Si", 0.3278, 0.1626, 0.6009], ["Si", 0.5009, 0.4993, 0.6013], ["Si", 0.6637, 0.834, 0.6002], ["Si", 0.4978, 0.9996, 0.6008], ["Si", 0.6642, 0.332, 0.5999], ["Si", 0.8286, 0.6663, 0.5995], ["Si", 0.8384, 0.1655, 0.6], ["C", 0.1647, 0.663, 0.5872], ["C", 0.3331, 0.0002, 0.5863], ["C", 0.1622, 0.1636, 0.587], ["C", 0.3338, 0.4985, 0.5869], ["C", 0.4973, 0.833, 0.5867], ["C", 0.497, 0.3311, 0.5872], ["C", 0.6635, 0.6665, 0.5866], ["C", 0.8329, 0.9975, 0.5865], ["C", 0.6679, 0.1654, 0.5877], ["C", 0.8313, 0.4997, 0.5872], ["C", 0.9999, 0.8315, 0.587], ["C", 0.9984, 0.3352, 0.5866], ["Si", 0.1659, 0.6653, 0.5457], ["Si", 0.3335, 0.0001, 0.5453], ["Si", 0.1655, 0.1656, 0.5455], ["Si", 0.3338, 0.4999, 0.5454], ["Si", 0.4993, 0.8333, 0.5454], ["Si", 0.4992, 0.3331, 0.5456], ["Si", 0.6656, 0.6663, 0.5453], ["Si", 0.8336, 0.9996, 0.5453], ["Si", 0.6669, 0.1662, 0.5457], ["Si", 0.8335, 0.5, 0.5456], ["Si", 0.0001, 0.8332, 0.5454], ["Si", 0.9996, 0.3342, 0.5454], ["C", 0.1667, 0.5, 0.5316], ["C", 0.3333, 0.8333, 0.5316], ["C", 0.1667, 1.0, 0.5316], ["C", 0.3333, 0.3333, 0.5316], ["C", 0.5, 0.6667, 0.5316], ["C", 0.5, 0.1667, 0.5316], ["C", 0.6667, 0.5, 0.5316], ["C", 0.8333, 0.8333, 0.5316], ["C", 0.6667, 1.0, 0.5316], ["C", 0.8333, 0.3333, 0.5316], ["C", 0.0, 0.6667, 0.5316], ["C", 0.0, 0.1667, 0.5316], ["Si", 0.1667, 0.5, 0.4901], ["Si", 0.3333, 0.8333, 0.4901], ["Si", 0.1667, 1.0, 0.4901], ["Si", 0.3333, 0.3333, 0.4901], ["Si", 0.5, 0.6667, 0.4901], ["Si", 0.5, 0.1667, 0.4901], ["Si", 0.6667, 0.5, 0.4901], ["Si", 0.8333, 0.8333, 0.4901], ["Si", 0.6667, 1.0, 0.4901], ["Si", 0.8333, 0.3333, 0.4901], ["Si", 0.0, 0.6667, 0.4901], ["Si", 0.0, 0.1667, 0.4901], ["C", 0.1667, 0.6667, 0.4763], ["C", 0.3333, 0.0, 0.4763], ["C", 0.1667, 0.1667, 0.4763], ["C", 0.3333, 0.5, 0.4763], ["C", 0.5, 0.8333, 0.4763], ["C", 0.5, 0.3333, 0.4763], ["C", 0.6667, 0.6667, 0.4763], ["C", 0.8333, 0.0, 0.4763], ["C", 0.6667, 0.1667, 0.4763], ["C", 0.8333, 0.5, 0.4763], ["C", 0.0, 0.8333, 0.4763], ["C", 0.0, 0.3333, 0.4763], ["Si", 0.1667, 0.6667, 0.4349], ["Si", 0.3333, 0.0, 0.4349], ["Si", 0.1667, 0.1667, 0.4349], ["Si", 0.3333, 0.5, 0.4349], ["Si", 0.5, 0.8333, 0.4349], ["Si", 0.5, 0.3333, 0.4349], ["Si", 0.6667, 0.6667, 0.4349], ["Si", 0.8333, 0.0, 0.4349], ["Si", 0.6667, 0.1667, 0.4349], ["Si", 0.8333, 0.5, 0.4349], ["Si", 0.0, 0.8333, 0.4349], ["Si", 0.0, 0.3333, 0.4349], ["C", 1.0, 0.5, 0.4213], ["C", 0.1667, 0.8333, 0.4213], ["C", 0.0, 0.0, 0.4213], ["C", 0.1667, 0.3333, 0.4213], ["C", 0.3333, 0.6667, 0.4213], ["C", 0.3333, 0.1667, 0.4213], ["C", 0.5, 0.5, 0.4213], ["C", 0.6667, 0.8333, 0.4213], ["C", 0.5, 1.0, 0.4213], ["C", 0.6667, 0.3333, 0.4213], ["C", 0.8333, 0.6667, 0.4213], ["C", 0.8333, 0.1667, 0.4213], ["Si", 1.0, 0.5, 0.3798], ["Si", 0.1667, 0.8333, 0.3798], ["Si", 0.0, 0.0, 0.3798], ["Si", 0.1667, 0.3333, 0.3798], ["Si", 0.3333, 0.6667, 0.3798], ["Si", 0.3333, 0.1667, 0.3798], ["Si", 0.5, 0.5, 0.3798], ["Si", 0.6667, 0.8333, 0.3798], ["Si", 0.5, 1.0, 0.3798], ["Si", 0.6667, 0.3333, 0.3798], ["Si", 0.8333, 0.6667, 0.3798], ["Si", 0.8333, 0.1667, 0.3798], ["C", 0.1667, 0.6667, 0.3659], ["C", 0.3333, 0.0, 0.3659], ["C", 0.1667, 0.1667, 0.3659], ["C", 0.3333, 0.5, 0.3659], ["C", 0.5, 0.8333, 0.3659], ["C", 0.5, 0.3333, 0.3659], ["C", 0.6667, 0.6667, 0.3659], ["C", 0.8333, 0.0, 0.3659], ["C", 0.6667, 0.1667, 0.3659], ["C", 0.8333, 0.5, 0.3659], ["C", 0.0, 0.8333, 0.3659], ["C", 0.0, 0.3333, 0.3659], ["H", 0.1667, 0.6667, 0.3425], ["H", 0.3333, 0.0, 0.3425], ["H", 0.1667, 0.1667, 0.3425], ["H", 0.3333, 0.5, 0.3425], ["H", 0.5, 0.8333, 0.3425], ["H", 0.5, 0.3333, 0.3425], ["H", 0.6667, 0.6667, 0.3425], ["H", 0.8333, 0.0, 0.3425], ["H", 0.6667, 0.1667, 0.3425], ["H", 0.8333, 0.5, 0.3425], ["H", 0.0, 0.8333, 0.3425], ["H", 0.0, 0.3333, 0.3425], ["Si", 0.9976, 0.4959, 0.0006], ["Si", 0.1694, 0.8377, 0.9988], ["Si", 0.9997, 0.0007, 0.9994], ["Si", 0.1666, 0.3327, 0.0002], ["Si", 0.3318, 0.6652, 0.0091], ["Si", 0.3333, 0.1687, 0.9989], ["Si", 0.5046, 0.5049, 0.9988], ["Si", 0.6731, 0.8327, 0.9992], ["Si", 0.4996, 0.0033, 0.9992], ["Si", 0.6667, 0.3359, 0.9989], ["Si", 0.8412, 0.6675, 0.9988], ["Si", 0.8343, 0.1666, 0.9983], ["C", 0.1656, 0.6679, 0.0138], ["C", 0.3345, 0.0022, 0.0133], ["C", 0.1669, 0.1668, 0.0136], ["C", 0.3354, 0.4999, 0.0142], ["C", 0.5023, 0.834, 0.0126], ["C", 0.4997, 0.3358, 0.013], ["C", 0.6717, 0.6674, 0.013], ["C", 0.8332, 0.0005, 0.0135], ["C", 0.6676, 0.1677, 0.0126], ["C", 0.8339, 0.4996, 0.014], ["C", 0.0032, 0.8355, 0.0134], ["C", 0.0002, 0.3318, 0.0138], ["Si", 0.1655, 0.667, 0.056], ["Si", 0.3332, 0.0012, 0.0547], ["Si", 0.1662, 0.166, 0.0547], ["Si", 0.3337, 0.4989, 0.0561], ["Si", 0.5012, 0.8341, 0.0557], ["Si", 0.5002, 0.3339, 0.0545], ["Si", 0.6685, 0.6665, 0.0545], ["Si", 0.8337, 0.0001, 0.0547], ["Si", 0.6669, 0.1674, 0.0543], ["Si", 0.8326, 0.4993, 0.0549], ["Si", 0.0006, 0.8341, 0.0546], ["Si", 0.9989, 0.3318, 0.0549], ["C", 0.1667, 0.5, 0.0688], ["C", 0.3333, 0.8333, 0.0688], ["C", 0.1667, 1.0, 0.0688], ["C", 0.3333, 0.3333, 0.0688], ["C", 0.5, 0.6667, 0.0688], ["C", 0.5, 0.1667, 0.0688], ["C", 0.6667, 0.5, 0.0688], ["C", 0.8333, 0.8333, 0.0688], ["C", 0.6667, 1.0, 0.0688], ["C", 0.8333, 0.3333, 0.0688], ["C", 0.0, 0.6667, 0.0688], ["C", 0.0, 0.1667, 0.0688], ["Si", 0.1667, 0.5, 0.1103], ["Si", 0.3333, 0.8333, 0.1103], ["Si", 0.1667, 1.0, 0.1103], ["Si", 0.3333, 0.3333, 0.1103], ["Si", 0.5, 0.6667, 0.1103], ["Si", 0.5, 0.1667, 0.1103], ["Si", 0.6667, 0.5, 0.1103], ["Si", 0.8333, 0.8333, 0.1103], ["Si", 0.6667, 1.0, 0.1103], ["Si", 0.8333, 0.3333, 0.1103], ["Si", 0.0, 0.6667, 0.1103], ["Si", 0.0, 0.1667, 0.1103], ["C", 0.1667, 0.6667, 0.1242], ["C", 0.3333, 0.0, 0.1242], ["C", 0.1667, 0.1667, 0.1242], ["C", 0.3333, 0.5, 0.1242], ["C", 0.5, 0.8333, 0.1242], ["C", 0.5, 0.3333, 0.1242], ["C", 0.6667, 0.6667, 0.1242], ["C", 0.8333, 0.0, 0.1242], ["C", 0.6667, 0.1667, 0.1242], ["C", 0.8333, 0.5, 0.1242], ["C", 0.0, 0.8333, 0.1242], ["C", 0.0, 0.3333, 0.1242], ["Si", 0.1667, 0.6667, 0.1655], ["Si", 0.3333, 0.0, 0.1655], ["Si", 0.1667, 0.1667, 0.1655], ["Si", 0.3333, 0.5, 0.1655], ["Si", 0.5, 0.8333, 0.1655], ["Si", 0.5, 0.3333, 0.1655], ["Si", 0.6667, 0.6667, 0.1655], ["Si", 0.8333, 0.0, 0.1655], ["Si", 0.6667, 0.1667, 0.1655], ["Si", 0.8333, 0.5, 0.1655], ["Si", 0.0, 0.8333, 0.1655], ["Si", 0.0, 0.3333, 0.1655], ["C", 1.0, 0.5, 0.1792], ["C", 0.1667, 0.8333, 0.1792], ["C", 0.0, 0.0, 0.1792], ["C", 0.1667, 0.3333, 0.1792], ["C", 0.3333, 0.6667, 0.1792], ["C", 0.3333, 0.1667, 0.1792], ["C", 0.5, 0.5, 0.1792], ["C", 0.6667, 0.8333, 0.1792], ["C", 0.5, 1.0, 0.1792], ["C", 0.6667, 0.3333, 0.1792], ["C", 0.8333, 0.6667, 0.1792], ["C", 0.8333, 0.1667, 0.1792], ["Si", 1.0, 0.5, 0.2207], ["Si", 0.1667, 0.8333, 0.2207], ["Si", 0.0, 0.0, 0.2207], ["Si", 0.1667, 0.3333, 0.2207], ["Si", 0.3333, 0.6667, 0.2207], ["Si", 0.3333, 0.1667, 0.2207], ["Si", 0.5, 0.5, 0.2207], ["Si", 0.6667, 0.8333, 0.2207], ["Si", 0.5, 1.0, 0.2207], ["Si", 0.6667, 0.3333, 0.2207], ["Si", 0.8333, 0.6667, 0.2207], ["Si", 0.8333, 0.1667, 0.2207], ["C", 0.1667, 0.6667, 0.2345], ["C", 0.3333, 0.0, 0.2345], ["C", 0.1667, 0.1667, 0.2345], ["C", 0.3333, 0.5, 0.2345], ["C", 0.5, 0.8333, 0.2345], ["C", 0.5, 0.3333, 0.2345], ["C", 0.6667, 0.6667, 0.2345], ["C", 0.8333, 0.0, 0.2345], ["C", 0.6667, 0.1667, 0.2345], ["C", 0.8333, 0.5, 0.2345], ["C", 0.0, 0.8333, 0.2345], ["C", 0.0, 0.3333, 0.2345], ["H", 0.1667, 0.6667, 0.2579], ["H", 0.3333, 0.0, 0.2579], ["H", 0.1667, 0.1667, 0.2579], ["H", 0.3333, 0.5, 0.2579], ["H", 0.5, 0.8333, 0.2579], ["H", 0.5, 0.3333, 0.2579], ["H", 0.6667, 0.6667, 0.2579], ["H", 0.8333, 0.0, 0.2579], ["H", 0.6667, 0.1667, 0.2579], ["H", 0.8333, 0.5, 0.2579], ["H", 0.0, 0.8333, 0.2579], ["H", 0.0, 0.3333, 0.2579], ["O", 0.9403, 0.6949, 0.6877], ["Mg", 0.4469, 0.7756, 0.7151], ["Mg", 0.0339, 0.6596, 0.9404], ["O", 0.6302, 0.7763, 0.8188], ["La", 0.6282, 0.7258, 0.7665], ["La", 0.3049, 0.3163, 0.8109], ["O", 0.9917, 0.9999, 0.9638], ["La", 0.0297, 0.3797, 0.7705], ["O", 0.1708, 0.8325, 0.9631], ["O", 0.1475, 0.2316, 0.7652], ["O", 0.9006, 0.2395, 0.7013], ["La", 0.7086, 0.7739, 0.6763], ["O", 0.4884, 0.3348, 0.9124], ["O", 0.7178, 0.6941, 0.8828], ["O", 0.8277, 0.4855, 0.8208], ["O", 0.8568, 0.1634, 0.636], ["O", 0.1877, 0.4886, 0.7328], ["O", 0.9203, 0.9588, 0.7113], ["O", 0.5082, 0.4811, 0.78], ["O", 0.6633, 0.3349, 0.6361], ["La", 0.3539, 0.996, 0.7573], ["O", 0.4989, 0.5162, 0.963], ["O", 0.808, 0.411, 0.9074], ["Mg", 0.9228, 0.8391, 0.8772], ["O", 0.285, 0.3523, 0.6855], ["O", 0.1606, 0.337, 0.6347], ["O", 0.3344, 0.6621, 0.6364], ["Mg", 0.3462, 0.3464, 0.9418], ["O", 0.5011, 0.5002, 0.6381], ["La", 0.1531, 0.0023, 0.9277], ["O", 0.7184, 0.2313, 0.7664], ["O", 0.1052, 0.9045, 0.7519], ["La", 0.3417, 0.3983, 0.7346], ["O", 0.4177, 0.7346, 0.8885], ["O", 0.8593, 0.667, 0.9634], ["O", 0.5161, 0.3183, 0.8452], ["O", 0.5338, 0.645, 0.715], ["O", 0.4445, 0.2365, 0.7244], ["La", 0.993, 0.7078, 0.7906], ["Mg", 0.0366, 0.1768, 0.87], ["Mg", 0.2457, 0.7787, 0.8922], ["O", 0.3396, 0.9903, 0.8983], ["O", 0.1865, 0.7206, 0.8519], ["Mg", 0.3347, 0.8251, 0.6555], ["O", 0.3898, 0.4929, 0.851], ["O", 0.6614, 0.84, 0.6358], ["O", 0.1838, 0.3463, 0.965], ["O", 0.1779, 0.832, 0.6355], ["O", 0.8421, 0.1655, 0.9625], ["O", 0.8466, 0.972, 0.7736], ["La", 0.0405, 0.1697, 0.6715], ["O", 0.2445, 0.8262, 0.7958], ["O", 0.0277, 0.7639, 0.902], ["La", 0.4607, 0.7855, 0.9379], ["O", 0.9915, 0.9806, 0.6378], ["Mg", 0.8507, 0.9404, 0.8156], ["La", 0.5764, 0.1747, 0.9252], ["O", 0.2794, 0.7543, 0.6953], ["La", 0.3578, 0.7112, 0.8207], ["La", 0.6958, 0.1587, 0.6668], ["O", 0.4918, 0.9913, 0.9636], ["La", 0.0607, 0.5463, 0.7001], ["Mg", 0.0129, 0.8178, 0.6529], ["La", 0.9586, 0.5215, 0.8674], ["La", 0.7503, 0.0616, 0.7372], ["O", 0.6224, 0.9405, 0.6951], ["O", 0.3281, 0.1696, 0.963], ["La", 0.2852, 0.9898, 0.8422], ["O", 0.2036, 0.1576, 0.8533], ["O", 0.1655, 0.6024, 0.9163], ["La", 0.6452, 0.5753, 0.8391], ["O", 0.8639, 0.0779, 0.8439], ["O", 0.7201, 0.3896, 0.6921], ["Mg", 0.2681, 0.5143, 0.8832], ["O", 0.825, 0.6721, 0.6357], ["O", 0.6715, 0.8311, 0.9634], ["O", 0.9836, 0.5003, 0.6392], ["O", 0.2091, 0.4887, 0.8018], ["Mg", 0.9504, 0.7899, 0.7238], ["O", 0.3933, 0.1381, 0.7975], ["Mg", 0.0271, 0.0344, 0.7521], ["La", 0.6539, 0.9193, 0.8685], ["Mg", 0.8201, 0.5119, 0.657], ["La", 0.0245, 0.3528, 0.9295], ["Mg", 0.8266, 0.9934, 0.9396], ["O", 0.5079, 0.8743, 0.7535], ["La", 0.4662, 0.2968, 0.671], ["O", 0.655, 0.9872, 0.9156], ["O", 0.4934, 0.9996, 0.637], ["O", 0.0485, 0.3738, 0.8737], ["Mg", 0.374, 0.3176, 0.8771], ["O", 0.3184, 0.157, 0.6366], ["O", 0.805, 0.6738, 0.7543], ["La", 0.6941, 0.5453, 0.9263], ["O", 0.0046, 0.4998, 0.9655], ["O", 0.2369, 0.3392, 0.9062], ["O", 0.9601, 0.5337, 0.7486], ["O", 0.9357, 0.8218, 0.8317], ["La", 0.6971, 0.416, 0.7418], ["O", 0.661, 0.3404, 0.9636], ["La", 0.6352, 0.2276, 0.8169], ["O", 0.9516, 0.0138, 0.9016], ["O", 0.5124, 0.9962, 0.8396], ["Mg", 0.3258, 0.4924, 0.6531]]}, "definitions": "The barrier for holes is the channel's valence edge less the insulator's, and that for electrons is the insulator's conduction edge less the channel's. By our own rule, the glass's valence edge passes over one filled level for every 20 anions, which in oxides usually puts it 0.2 to 0.7 eV under the highest, and with nitrogen can put it further. Its conduction edge passes over up to as many empty levels that are spread over fewer than ten atoms.", "run_times": ["r²SCAN and HSE06 on the channel's crystal (8 atoms): 8 s on 16 vCPUs (Intel Xeon).", "melt, quench and vibrations of the glass with PET-MAD, 6 runs (99 atoms): 1,630 to 2,164 s each on 4 vCPUs (AMD EPYC).", "r²SCAN relaxation of the glass in the DFT code, 6 runs (99 atoms): 138 to 864 s each on 16 vCPUs (AMD EPYC, Intel Xeon).", "levels of the glass in the DFT code, once with HSE06 and twice with dielectric-dependent PBE0, 6 runs (99 atoms): 284 to 482 s each on 16 vCPUs (AMD EPYC, Intel Xeon).", "melt and quench of the insulator on the channel with PET-MAD, 10 runs (272 atoms): 748 to 1,595 s each on 16 vCPUs (AMD EPYC, Intel Xeon).", "r²SCAN relaxation of the stack in the DFT code, 10 runs (368 atoms): 247 to 835 s each on 16 vCPUs (AMD EPYC, Intel Xeon)."]}